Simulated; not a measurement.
{"formula": "Ca3Fe6Sn2O16", "space_group": "Pm", "property": "refractive index and optical absorption", "method": {"name": "r²SCAN+U by independent particles, moved to HSE06's gap, without excitons, local fields, phonons or spin–orbit coupling", "program": "dft", "known_error": "We have no test on magnets, and in our tests on 54 other crystals with direct gaps over 1.2 eV, it missed the refractive index measured below the gap by 3% on average."}, "notes": ["In a magnet one shift for all transitions is crude, and those within an ion's own shell, which colour many such crystals, are missing.", "The onsets share the error of HSE06's gap. In our tests on 44 magnetic insulators of 3d metals, HSE06 missed the measured gap, mostly an edge of absorption, by 0.7 eV on average, and was usually too wide.", "Coordinates of k are in the reciprocal axes of the conventional cell.", "The remaining notes are on the crystal's structure and ground state.", "In our tests on oxides, the gap in r²SCAN with a U missed measured ones by 0.5 eV on average, and was about as often too wide as too narrow.", "r²SCAN+U can choose the wrong magnetic order, or give one to a crystal that really has none."], "values": {"refractive_index_at_long_wavelengths": 2.1, "electronic_permittivity": 4.41, "refractive_index_at_589_nm": 2.19, "refractive_index_at_589_nm_by_polarisation": {"at 8° from a": 2.12, "nearly perpendicular to the ab plane": 2.2, "along b": 2.24}, "birefringence_at_long_wavelengths": 0.095, "birefringence_at_589_nm": 0.114, "abbe_number": null, "onset_of_direct_absorption_at_1_per_μm_eV": 3.07, "onset_above_band_gap_eV": 0.57, "onset_of_direct_absorption_at_10_per_μm_eV": 3.78, "direct_absorption_at_589_nm_per_μm": 0, "efficiency_of_an_ideal_solar_cell_0.5_μm_thick_by_direct_absorption_percent": 3.3}, "structure": {"cell": {"a": 9.263, "b": 3.077, "c": 10.834, "beta": 90.41}, "sites": [["Ca", "1a", 0, 0, 0], ["Ca", "1a", 0.4966, 0, 0.8161], ["Ca", "1b", 0.5069, 0.5, 0.3109], ["Fe", "1a", 0.3171, 0, 0.0444], ["Fe", "1a", 0.8176, 0, 0.7702], ["Fe", "1b", 0.1576, 0.5, 0.7624], ["Fe", "1b", 0.1839, 0.5, 0.2657], ["Fe", "1b", 0.6661, 0.5, 0.0474], ["Fe", "1b", 0.6969, 0.5, 0.5532], ["Sn", "1a", 0.3267, 0, 0.5524], ["Sn", "1a", 0.8391, 0, 0.267], ["O", "1a", 0.0527, 0, 0.2945], ["O", "1a", 0.1387, 0, 0.6463], ["O", "1a", 0.2293, 0, 0.8769], ["O", "1a", 0.3358, 0, 0.2287], ["O", "1a", 0.5417, 0, 0.4912], ["O", "1a", 0.6356, 0, 0.1822], ["O", "1a", 0.728, 0, 0.9443], ["O", "1a", 0.8161, 0, 0.5941], ["O", "1b", 0.172, 0.5, 0.0807], ["O", "1b", 0.2853, 0.5, 0.4332], ["O", "1b", 0.3757, 0.5, 0.6804], ["O", "1b", 0.4609, 0.5, 0.9954], ["O", "1b", 0.6669, 0.5, 0.7401], ["O", "1b", 0.7678, 0.5, 0.3732], ["O", "1b", 0.8703, 0.5, 0.1334], ["O", "1b", 0.9567, 0.5, 0.8283]], "relaxed_in": "r²SCAN+U (U = 2.5 eV on Fe)", "starting_structure": "a calculated one from the Materials Project"}, "ground_state": {"method": "r²SCAN+U", "program": "dft", "energy_above_hull_meV_per_atom": 68, "magnetic_order": "ferrimagnetic"}, "notes_on_the_results": {"notes": ["Every transition is moved up by 0.93 eV, which makes the least direct gap 2.51 eV, as in HSE06. That is also its band gap, to within 0.02 eV.", "The transition across r²SCAN+U's least direct gap, at the zone-boundary point k = (0.5, 0, −0.5), is forbidden or nearly so: its Kane energy 2|p|²/m is under 0.01 eV. The first transition at that point whose mean Kane energy is 1 eV or more lies 2.06 eV higher.", "Direct absorption that is under 1 per μm, but can still matter in a thick piece, begins at the least direct gap of 2.51 eV.", "Some polarisation reaches 1 per μm at 3.04 eV, and at 3.33 eV all of them do, a spread of 0.28 eV. The first polarisation lies nearly perpendicular to the ab plane and the last at 20° from a, 63° apart.", "Up to 10 eV, the mean ε₂, smoothed by 0.1 eV, has a peak of 4.6 at 6.2 eV.", "The mean index rises by 0.0735 from 656 to 486 nm, for an Abbe number of 16.1, which doesn't count, since the crystal absorbs at or near those wavelengths.", "Sunlight (AM1.5G) offers 6.2 mA/cm² above the band gap of 2.50 eV, of which a film 500 nm thick on a mirror, with no reflection at its front, absorbs 1.6. With only the radiative loss of a perfect absorber with that gap, a film's efficiency would be 3.3%."]}, "run_times": {"this_property": ["HSE06 single point with band energies (27 atoms, 24 k-points, bands at 5 k-points, spin-polarised): 83 s on 16 vCPUs (AMD EPYC).", "r²SCAN+U single point with independent-particle optics (27 atoms, 128 k-points, 32-point k-mesh for the optics, 242 bands, k·p interpolation between the k-points, spin-polarised): 2.1 min on 16 vCPUs (AMD EPYC).", "r²SCAN+U single point with independent-particle optics (27 atoms, 128 k-points, 1 k-point for the optics, 82 empty bands, spin-polarised): 2.5 min on 16 vCPUs (AMD EPYC).", "Together these used 97 vCPU-minutes."]}}